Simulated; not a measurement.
{"formula": "CuAu8Ga2", "space_group": "C2/m", "property": "optical response and colour of a metal", "method": {"name": "r²SCAN", "program": "dft", "known_error": "In our tests on 21 metals, its reflectance near 633 nm missed the measured one by 4 percentage points in the median, but by 19 to 28 in copper, TiN and AuAl₂, and in an earlier test by 38 in VN."}, "notes": ["The spectrum is that of independent particles, without local fields or spin–orbit coupling. The free electrons' damping isn't calculated, but taken as 0.1 eV. The transitions between bands are smeared by 0.1 eV, and their lifetimes, which would smooth peaks and dips, are left out.", "A reflectance is a flat surface's at normal incidence, and the colour is that of its mirror reflection in daylight. They and ε are means over polarisations. The film is free-standing and has that mean ε, and the sunlight is AM1.5G. The sphere is far smaller than the wavelength, and a value for a range is a mean over photon energy.", "r²SCAN puts the filled d bands of Au too high, so any transitions from them begin too low, in a true metal by some tenths of an eV.", "The lowest plasmon is taken as the first energy at which ε₁ rises through zero with an ε₂ under 2, or under 5 if that zero is sharp. The strongest peak of energy loss can lie far higher. Over 8 eV ε₁ often grazes zero, so the plasmon can be many eV wide, and another zero could have counted. Its energy hasn't been tested against measurement."], "values": {"unscreened_plasma_energy_of_free_electrons_eV": 5.96, "least_unscreened_plasma_energy_over_polarisations_eV": 4.69, "polarisation_of_plasmon_and_onset": "in the direction in which the crystal conducts best", "lowest_plasmon_eV": 10.81, "interband_onset_eV": null, "reflectance_percent": {"450 nm": 53, "550 nm": 63, "633 nm": 69, "650 nm": 69}, "permittivity_at_633_nm": {"ε1": -11, "ε2": 15}, "interband_ε2": {"0.5 eV": 72, "0.75 eV": 53, "1 eV": 34, "1.25 eV": 28, "1.5 eV": 21, "2 eV": 14, "3 eV": 9.7, "5 eV": 5.4}, "plasmonic_quality_−ε1/ε2_at_633_nm": 0.74, "colour_CIELAB": {"L*": 84, "a*": 2, "b*": 9, "C*": 9}, "sunlight_absorbed_by_an_opaque_piece_percent": 30, "daylight_through_a_10_nm_film_percent": 31, "width_of_hyperbolic_range_eV": 0.0, "absorption_of_a_small_sphere_in_water_um2_per_um3": {"400 to 700 nm": 21, "700 to 1350 nm": 3.6}, "mean_interband_ε2_from_800_to_2500_nm": 39}, "structure": {"cell": {"a": 12.223, "b": 7.117, "c": 4.689, "beta": 103.7}, "sites": [["Cu", "2a", 0, 0, 0], ["Au", "4i", 0.2198, 0, 0.0996], ["Au", "4i", 0.3521, 0, 0.6746], ["Au", "8j", 0.0723, 0.2988, 0.7853], ["Ga", "4i", 0.1268, 0, 0.5291]], "relaxed_in": "r²SCAN", "starting_structure": "a calculated one from the Alexandria database"}, "ground_state": {"method": "r²SCAN", "program": "dft", "energy_above_hull_meV_per_atom": 46, "magnetic_order": "none"}, "notes_on_the_results": {"notes": ["The free electrons' plasma energy is 5.96 eV (7.0 along c, 5.9 perpendicular to the bc plane and 4.7 along b). The plasmon is given for light polarised in the direction in which the crystal conducts best. With the transitions between bands, the lowest plasmon lies at 10.81 eV, where that polarisation's ε₁ rises through zero and ε₂, with the free electrons' part, is 1.9.", "For light polarised in the direction in which the crystal conducts best, the ε₂ of the transitions between bands is already over 1 at 0.3 eV, the lowest energy that is looked at, so no onset is given. A clear window, in which it stays under 1 just above the plasmon, is looked for only where the plasmon lies under 5 eV.", "At 633 nm, by axis, ε is −15 + 15i at 26° from a, −12 + 10i at 13° from c and −6.8 + 21i along b. Depending on the polarisation, the reflectance runs from 61 to 73%, a contrast of 11 points by the unrounded values.", "The absorption of a small sphere of it in water has no strong, clear peak between 0.5 and 5 eV, but rises to 82 μm² per μm³ by 5 eV. The sphere's plasmon needs ε₁ near −3.5 and a small ε₂.", "From 7.34 eV to 8 eV, the highest that is looked at, ε₁ is negative for one polarisation and positive for another. But to count as hyperbolic it has to be larger in size than ε₂ in both, and no such range is 0.05 eV wide. Within that stretch it comes nearest at 7.64 eV, where ε is −0.63 + 3.4i perpendicular to the ab plane and 0.07 + 3.5i along b."]}, "run_times": {"this_property": ["r²SCAN single point with independent-particle optics (11 atoms, 288 k-points, 72-point k-mesh for the optics, 160 bands, k·p interpolation between the k-points): 55 s on 16 vCPUs (Intel Xeon)."]}}